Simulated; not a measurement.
{"series": "A molecule breaks one of a surface atom's bonds (the etchant: H₂O; the proton's relay: H₂O; the surface: Si₀.₅Ge₀.₅(100)-(2×1), with one H on each dimer atom; the site: 6; the atom's end groups: (OH); the atom's bonds to the solid: 3; the kind of bond: one to the solid)", "what_changes": "the bond", "about": "These values are gathered from the members' own records, and the series may have further members that aren't given here. A pair of members is compared in the methods that have both. The methods disagree on it if two put it in opposite orders, each by more than any stated margin, and it's otherwise too close to tell if one is within that margin. Signs are counted likewise. A percentage is null where the mean size is within the margin. Agreement between methods doesn't show that they're right.", "quantities": [{"quantity": "the barrier from the lowest earlier minimum on the surface to the saddle, in eV", "methods_and_checks": ["Plane-wave PAW DFT on slabs in VASP 6.6.1, with no zero-point terms. A learned potential proposed the structures, r²SCAN+rVV10 converged them, and any other method is a single point on those. Where 17 saddles from the same search were set against experiments, mostly for small molecules on silicon and metals, r²SCAN+rVV10's energy from the gas was off by 0.38 eV on average (70% of their mean size), and too low in 16. Against seven measured activation energies of eliminations from silanes, halodisilanes and germanes in the gas, r²SCAN+rVV10 with zero-point terms was off by 0.18 eV on average (8%), and missed our mark on the changes between like reactions (0.28 eV off, or about 100% of their mean size). On those molecules ωB97M-V (7%) and CCSD(T) (5%) met our marks. The highest step of one atom's removal didn't predict the measured activation energies of eight whole etches of Si and SiO₂, and missed our mark. Three of those, all by halogens or their atoms, had a stage for which no path to a stable product was found, and the other five were off by 0.8 eV on average (about 80%). These checks, and any counts of repeated searches, are from calculations in our DFT code, another code. The quickest 26 of 28 steps that were searched afresh in both codes had the same sort of outcome, though in one a search found only a part of the path. Their r²SCAN+rVV10 barriers and other energies differed by a mean 0.018 eV (under 2%), and by at most 0.05 eV but for two reaction energies (0.13 and 0.28 eV), whose searches probably found different products. The other 2 weren't compared. RPBE has no dispersion term, so can put a state that dispersion binds, as it does a large adsorbed molecule, far too high. The methods' agreement is therefore also counted without it. A value “on a cluster” is a hybrid's on the slab, corrected to the named method on a cluster that is cut from it, and so isn't independent of that hybrid's."], "members": [{"member": "to *GeH (a dimer bond)", "note": "Its own record lists a doubt. Its saddle is very loose, or another motion's.", "r²SCAN+rVV10": 0.95, "HSE06-D3(BJ)": 1.01, "rev-vdW-DF2": 0.92, "RPBE": 1.4, "ωB97M-V on a cluster": 0.99}, {"member": "to *Si (a back bond)", "note": "Its own record lists a doubt.", "r²SCAN+rVV10": 1.55, "HSE06-D3(BJ)": 1.65, "rev-vdW-DF2": 1.5, "RPBE": 1.86, "ωB97M-V on a cluster": 1.7}], "agreement": {"margin": 0.03, "all methods but RPBE and ωB97M-V on a cluster": {"on_each_member's_sign": {"agree": 2, "disagree": 0}, "on_each_pair's_order": {"agree": 1, "disagree": 0}}, "all methods": {"on_each_member's_sign": {"agree": 2, "disagree": 0}, "on_each_pair's_order": {"agree": 1, "disagree": 0}}, "HSE06-D3(BJ) against r²SCAN+rVV10": {"on_each_member's_sign": {"agree": 2, "disagree": 0}, "on_each_pair's_order": {"agree": 1, "disagree": 0}, "mean_difference": 0.08, "mean_absolute_difference_as_percent_of_the_mean_size": 6.4, "mean_absolute_difference_in_changes_between_members_as_percent_of_their_mean_size": 6.7}, "rev-vdW-DF2 against r²SCAN+rVV10": {"on_each_member's_sign": {"agree": 2, "disagree": 0}, "on_each_pair's_order": {"agree": 1, "disagree": 0}, "mean_difference": -0.04, "mean_absolute_difference_as_percent_of_the_mean_size": 3.2, "mean_absolute_difference_in_changes_between_members_as_percent_of_their_mean_size": 3.3}, "RPBE against r²SCAN+rVV10": {"on_each_member's_sign": {"agree": 2, "disagree": 0}, "on_each_pair's_order": {"agree": 1, "disagree": 0}, "mean_difference": 0.38, "mean_absolute_difference_as_percent_of_the_mean_size": 30.4, "mean_absolute_difference_in_changes_between_members_as_percent_of_their_mean_size": 23.3}, "ωB97M-V on a cluster against r²SCAN+rVV10": {"on_each_member's_sign": {"agree": 2, "disagree": 0}, "on_each_pair's_order": {"agree": 1, "disagree": 0}, "mean_difference": 0.095, "mean_absolute_difference_as_percent_of_the_mean_size": 7.6, "mean_absolute_difference_in_changes_between_members_as_percent_of_their_mean_size": 18.3}}}, {"quantity": "the largest rise on the whole way from the reactants to the products, any desorption included, in eV", "methods_and_checks": ["Plane-wave PAW DFT on slabs in VASP 6.6.1, with no zero-point terms. A learned potential proposed the structures, r²SCAN+rVV10 converged them, and any other method is a single point on those. Where 17 saddles from the same search were set against experiments, mostly for small molecules on silicon and metals, r²SCAN+rVV10's energy from the gas was off by 0.38 eV on average (70% of their mean size), and too low in 16. Against seven measured activation energies of eliminations from silanes, halodisilanes and germanes in the gas, r²SCAN+rVV10 with zero-point terms was off by 0.18 eV on average (8%), and missed our mark on the changes between like reactions (0.28 eV off, or about 100% of their mean size). On those molecules ωB97M-V (7%) and CCSD(T) (5%) met our marks. The highest step of one atom's removal didn't predict the measured activation energies of eight whole etches of Si and SiO₂, and missed our mark. Three of those, all by halogens or their atoms, had a stage for which no path to a stable product was found, and the other five were off by 0.8 eV on average (about 80%). These checks, and any counts of repeated searches, are from calculations in our DFT code, another code. The quickest 26 of 28 steps that were searched afresh in both codes had the same sort of outcome, though in one a search found only a part of the path. Their r²SCAN+rVV10 barriers and other energies differed by a mean 0.018 eV (under 2%), and by at most 0.05 eV but for two reaction energies (0.13 and 0.28 eV), whose searches probably found different products. The other 2 weren't compared. RPBE has no dispersion term, so can put a state that dispersion binds, as it does a large adsorbed molecule, far too high. The methods' agreement is therefore also counted without it. A value “on a cluster” is a hybrid's on the slab, corrected to the named method on a cluster that is cut from it, and so isn't independent of that hybrid's."], "members": [{"member": "to *GeH (a dimer bond)", "note": "Its own record lists a doubt. Its saddle is very loose, or another motion's.", "r²SCAN+rVV10": 0.95, "HSE06-D3(BJ)": 1.01, "rev-vdW-DF2": 0.92, "RPBE": 1.4, "ωB97M-V on a cluster": 0.99}, {"member": "to *Si (a back bond)", "note": "Its own record lists a doubt.", "r²SCAN+rVV10": 1.55, "HSE06-D3(BJ)": 1.65, "rev-vdW-DF2": 1.5, "RPBE": 1.86, "ωB97M-V on a cluster": 1.7}], "agreement": {"margin": 0.03, "all methods but RPBE and ωB97M-V on a cluster": {"on_each_member's_sign": {"agree": 2, "disagree": 0}, "on_each_pair's_order": {"agree": 1, "disagree": 0}}, "all methods": {"on_each_member's_sign": {"agree": 2, "disagree": 0}, "on_each_pair's_order": {"agree": 1, "disagree": 0}}, "HSE06-D3(BJ) against r²SCAN+rVV10": {"on_each_member's_sign": {"agree": 2, "disagree": 0}, "on_each_pair's_order": {"agree": 1, "disagree": 0}, "mean_difference": 0.08, "mean_absolute_difference_as_percent_of_the_mean_size": 6.4, "mean_absolute_difference_in_changes_between_members_as_percent_of_their_mean_size": 6.7}, "rev-vdW-DF2 against r²SCAN+rVV10": {"on_each_member's_sign": {"agree": 2, "disagree": 0}, "on_each_pair's_order": {"agree": 1, "disagree": 0}, "mean_difference": -0.04, "mean_absolute_difference_as_percent_of_the_mean_size": 3.2, "mean_absolute_difference_in_changes_between_members_as_percent_of_their_mean_size": 3.3}, "RPBE against r²SCAN+rVV10": {"on_each_member's_sign": {"agree": 2, "disagree": 0}, "on_each_pair's_order": {"agree": 1, "disagree": 0}, "mean_difference": 0.38, "mean_absolute_difference_as_percent_of_the_mean_size": 30.4, "mean_absolute_difference_in_changes_between_members_as_percent_of_their_mean_size": 23.3}, "ωB97M-V on a cluster against r²SCAN+rVV10": {"on_each_member's_sign": {"agree": 2, "disagree": 0}, "on_each_pair's_order": {"agree": 1, "disagree": 0}, "mean_difference": 0.095, "mean_absolute_difference_as_percent_of_the_mean_size": 7.6, "mean_absolute_difference_in_changes_between_members_as_percent_of_their_mean_size": 18.3}}}, {"quantity": "the saddle's energy from the gas, in eV", "methods_and_checks": ["Plane-wave PAW DFT on slabs in VASP 6.6.1, with no zero-point terms. A learned potential proposed the structures, r²SCAN+rVV10 converged them, and any other method is a single point on those. Where 17 saddles from the same search were set against experiments, mostly for small molecules on silicon and metals, r²SCAN+rVV10's energy from the gas was off by 0.38 eV on average (70% of their mean size), and too low in 16. Against seven measured activation energies of eliminations from silanes, halodisilanes and germanes in the gas, r²SCAN+rVV10 with zero-point terms was off by 0.18 eV on average (8%), and missed our mark on the changes between like reactions (0.28 eV off, or about 100% of their mean size). On those molecules ωB97M-V (7%) and CCSD(T) (5%) met our marks. The highest step of one atom's removal didn't predict the measured activation energies of eight whole etches of Si and SiO₂, and missed our mark. Three of those, all by halogens or their atoms, had a stage for which no path to a stable product was found, and the other five were off by 0.8 eV on average (about 80%). These checks, and any counts of repeated searches, are from calculations in our DFT code, another code. The quickest 26 of 28 steps that were searched afresh in both codes had the same sort of outcome, though in one a search found only a part of the path. Their r²SCAN+rVV10 barriers and other energies differed by a mean 0.018 eV (under 2%), and by at most 0.05 eV but for two reaction energies (0.13 and 0.28 eV), whose searches probably found different products. The other 2 weren't compared. RPBE has no dispersion term, so can put a state that dispersion binds, as it does a large adsorbed molecule, far too high. The methods' agreement is therefore also counted without it. A value “on a cluster” is a hybrid's on the slab, corrected to the named method on a cluster that is cut from it, and so isn't independent of that hybrid's."], "members": [{"member": "to *GeH (a dimer bond)", "note": "Its own record lists a doubt. Its saddle is very loose, or another motion's.", "r²SCAN+rVV10": 0.03, "HSE06-D3(BJ)": 0.18, "rev-vdW-DF2": 0.08, "RPBE": 1.04, "ωB97M-V on a cluster": 0.18}, {"member": "to *Si (a back bond)", "note": "Its own record lists a doubt.", "r²SCAN+rVV10": 0.56, "HSE06-D3(BJ)": 0.75, "rev-vdW-DF2": 0.6, "RPBE": 1.58, "ωB97M-V on a cluster": 0.82}], "agreement": {"margin": 0.03, "all methods but RPBE and ωB97M-V on a cluster": {"on_each_member's_sign": {"agree": 1, "disagree": 0, "too_close_to_tell": 1}, "on_each_pair's_order": {"agree": 1, "disagree": 0}}, "all methods": {"on_each_member's_sign": {"agree": 1, "disagree": 0, "too_close_to_tell": 1}, "on_each_pair's_order": {"agree": 1, "disagree": 0}}, "HSE06-D3(BJ) against r²SCAN+rVV10": {"on_each_member's_sign": {"agree": 1, "disagree": 0, "too_close_to_tell": 1}, "on_each_pair's_order": {"agree": 1, "disagree": 0}, "mean_difference": 0.17, "mean_absolute_difference_as_percent_of_the_mean_size": 57.6, "mean_absolute_difference_in_changes_between_members_as_percent_of_their_mean_size": 7.5}, "rev-vdW-DF2 against r²SCAN+rVV10": {"on_each_member's_sign": {"agree": 1, "disagree": 0, "too_close_to_tell": 1}, "on_each_pair's_order": {"agree": 1, "disagree": 0}, "mean_difference": 0.045, "mean_absolute_difference_as_percent_of_the_mean_size": 15.3, "mean_absolute_difference_in_changes_between_members_as_percent_of_their_mean_size": 1.9}, "RPBE against r²SCAN+rVV10": {"on_each_member's_sign": {"agree": 1, "disagree": 0, "too_close_to_tell": 1}, "on_each_pair's_order": {"agree": 1, "disagree": 0}, "mean_difference": 1.02, "mean_absolute_difference_as_percent_of_the_mean_size": 344.1, "mean_absolute_difference_in_changes_between_members_as_percent_of_their_mean_size": 1.9}, "ωB97M-V on a cluster against r²SCAN+rVV10": {"on_each_member's_sign": {"agree": 1, "disagree": 0, "too_close_to_tell": 1}, "on_each_pair's_order": {"agree": 1, "disagree": 0}, "mean_difference": 0.205, "mean_absolute_difference_as_percent_of_the_mean_size": 69.5, "mean_absolute_difference_in_changes_between_members_as_percent_of_their_mean_size": 20.8}}}, {"quantity": "the adsorption energy, in eV", "methods_and_checks": ["Plane-wave PAW DFT on slabs in VASP 6.6.1, with no zero-point terms. A learned potential proposed the structures, r²SCAN+rVV10 converged them, and any other method is a single point on those. Where 17 saddles from the same search were set against experiments, mostly for small molecules on silicon and metals, r²SCAN+rVV10's energy from the gas was off by 0.38 eV on average (70% of their mean size), and too low in 16. Against seven measured activation energies of eliminations from silanes, halodisilanes and germanes in the gas, r²SCAN+rVV10 with zero-point terms was off by 0.18 eV on average (8%), and missed our mark on the changes between like reactions (0.28 eV off, or about 100% of their mean size). On those molecules ωB97M-V (7%) and CCSD(T) (5%) met our marks. The highest step of one atom's removal didn't predict the measured activation energies of eight whole etches of Si and SiO₂, and missed our mark. Three of those, all by halogens or their atoms, had a stage for which no path to a stable product was found, and the other five were off by 0.8 eV on average (about 80%). These checks, and any counts of repeated searches, are from calculations in our DFT code, another code. The quickest 26 of 28 steps that were searched afresh in both codes had the same sort of outcome, though in one a search found only a part of the path. Their r²SCAN+rVV10 barriers and other energies differed by a mean 0.018 eV (under 2%), and by at most 0.05 eV but for two reaction energies (0.13 and 0.28 eV), whose searches probably found different products. The other 2 weren't compared. RPBE has no dispersion term, so can put a state that dispersion binds, as it does a large adsorbed molecule, far too high. The methods' agreement is therefore also counted without it. A value “on a cluster” is a hybrid's on the slab, corrected to the named method on a cluster that is cut from it, and so isn't independent of that hybrid's."], "members": [{"member": "to *GeH (a dimer bond)", "note": "Its own record lists a doubt.", "r²SCAN+rVV10": -0.92, "HSE06-D3(BJ)": -0.83, "rev-vdW-DF2": -0.84, "RPBE": -0.36, "ωB97M-V on a cluster": -0.81}, {"member": "to *Si (a back bond)", "note": "Its own record lists a doubt.", "r²SCAN+rVV10": -1.0, "HSE06-D3(BJ)": -0.9, "rev-vdW-DF2": -0.9, "RPBE": -0.28, "ωB97M-V on a cluster": -0.88}], "agreement": {"margin": 0.03, "all methods but RPBE and ωB97M-V on a cluster": {"on_each_member's_sign": {"agree": 2, "disagree": 0}, "on_each_pair's_order": {"agree": 1, "disagree": 0}}, "all methods": {"on_each_member's_sign": {"agree": 2, "disagree": 0}, "on_each_pair's_order": {"agree": 0, "disagree": 1}}, "HSE06-D3(BJ) against r²SCAN+rVV10": {"on_each_member's_sign": {"agree": 2, "disagree": 0}, "on_each_pair's_order": {"agree": 1, "disagree": 0}, "mean_difference": 0.095, "mean_absolute_difference_as_percent_of_the_mean_size": 9.9, "mean_absolute_difference_in_changes_between_members_as_percent_of_their_mean_size": 12.5}, "rev-vdW-DF2 against r²SCAN+rVV10": {"on_each_member's_sign": {"agree": 2, "disagree": 0}, "on_each_pair's_order": {"agree": 1, "disagree": 0}, "mean_difference": 0.09, "mean_absolute_difference_as_percent_of_the_mean_size": 9.4, "mean_absolute_difference_in_changes_between_members_as_percent_of_their_mean_size": 25.0}, "RPBE against r²SCAN+rVV10": {"on_each_member's_sign": {"agree": 2, "disagree": 0}, "on_each_pair's_order": {"agree": 0, "disagree": 1}, "mean_difference": 0.64, "mean_absolute_difference_as_percent_of_the_mean_size": 66.7, "mean_absolute_difference_in_changes_between_members_as_percent_of_their_mean_size": 200.0}, "ωB97M-V on a cluster against r²SCAN+rVV10": {"on_each_member's_sign": {"agree": 2, "disagree": 0}, "on_each_pair's_order": {"agree": 1, "disagree": 0}, "mean_difference": 0.115, "mean_absolute_difference_as_percent_of_the_mean_size": 12.0, "mean_absolute_difference_in_changes_between_members_as_percent_of_their_mean_size": 12.5}}}, {"quantity": "the reaction energy, in eV", "methods_and_checks": ["Plane-wave PAW DFT on slabs in VASP 6.6.1, with no zero-point terms. A learned potential proposed the structures, r²SCAN+rVV10 converged them, and any other method is a single point on those. Where 17 saddles from the same search were set against experiments, mostly for small molecules on silicon and metals, r²SCAN+rVV10's energy from the gas was off by 0.38 eV on average (70% of their mean size), and too low in 16. Against seven measured activation energies of eliminations from silanes, halodisilanes and germanes in the gas, r²SCAN+rVV10 with zero-point terms was off by 0.18 eV on average (8%), and missed our mark on the changes between like reactions (0.28 eV off, or about 100% of their mean size). On those molecules ωB97M-V (7%) and CCSD(T) (5%) met our marks. The highest step of one atom's removal didn't predict the measured activation energies of eight whole etches of Si and SiO₂, and missed our mark. Three of those, all by halogens or their atoms, had a stage for which no path to a stable product was found, and the other five were off by 0.8 eV on average (about 80%). These checks, and any counts of repeated searches, are from calculations in our DFT code, another code. The quickest 26 of 28 steps that were searched afresh in both codes had the same sort of outcome, though in one a search found only a part of the path. Their r²SCAN+rVV10 barriers and other energies differed by a mean 0.018 eV (under 2%), and by at most 0.05 eV but for two reaction energies (0.13 and 0.28 eV), whose searches probably found different products. The other 2 weren't compared. RPBE has no dispersion term, so can put a state that dispersion binds, as it does a large adsorbed molecule, far too high. The methods' agreement is therefore also counted without it. A value “on a cluster” is a hybrid's on the slab, corrected to the named method on a cluster that is cut from it, and so isn't independent of that hybrid's."], "members": [{"member": "to *GeH (a dimer bond)", "note": "Its own record lists a doubt.", "r²SCAN+rVV10": -1.03, "HSE06-D3(BJ)": -0.89, "rev-vdW-DF2": -0.89, "RPBE": -0.34, "ωB97M-V on a cluster": -1.06}, {"member": "to *Si (a back bond)", "note": "Its own record lists a doubt.", "r²SCAN+rVV10": -0.5, "HSE06-D3(BJ)": -0.31, "rev-vdW-DF2": -0.39, "RPBE": 0.06, "ωB97M-V on a cluster": -0.51}], "agreement": {"margin": 0.03, "all methods but RPBE and ωB97M-V on a cluster": {"on_each_member's_sign": {"agree": 2, "disagree": 0}, "on_each_pair's_order": {"agree": 1, "disagree": 0}}, "all methods": {"on_each_member's_sign": {"agree": 1, "disagree": 1}, "on_each_pair's_order": {"agree": 1, "disagree": 0}}, "HSE06-D3(BJ) against r²SCAN+rVV10": {"on_each_member's_sign": {"agree": 2, "disagree": 0}, "on_each_pair's_order": {"agree": 1, "disagree": 0}, "mean_difference": 0.165, "mean_absolute_difference_as_percent_of_the_mean_size": 21.6, "mean_absolute_difference_in_changes_between_members_as_percent_of_their_mean_size": 9.4}, "rev-vdW-DF2 against r²SCAN+rVV10": {"on_each_member's_sign": {"agree": 2, "disagree": 0}, "on_each_pair's_order": {"agree": 1, "disagree": 0}, "mean_difference": 0.125, "mean_absolute_difference_as_percent_of_the_mean_size": 16.3, "mean_absolute_difference_in_changes_between_members_as_percent_of_their_mean_size": 5.7}, "RPBE against r²SCAN+rVV10": {"on_each_member's_sign": {"agree": 1, "disagree": 1}, "on_each_pair's_order": {"agree": 1, "disagree": 0}, "mean_difference": 0.625, "mean_absolute_difference_as_percent_of_the_mean_size": 81.7, "mean_absolute_difference_in_changes_between_members_as_percent_of_their_mean_size": 24.5}, "ωB97M-V on a cluster against r²SCAN+rVV10": {"on_each_member's_sign": {"agree": 2, "disagree": 0}, "on_each_pair's_order": {"agree": 1, "disagree": 0}, "mean_difference": -0.02, "mean_absolute_difference_as_percent_of_the_mean_size": 2.6, "mean_absolute_difference_in_changes_between_members_as_percent_of_their_mean_size": 3.8}}}]}